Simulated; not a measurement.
{"formula": "Ba2CePaS6", "space_group": "P2_1/c", "property": "effective masses", "method": {"name": "r²SCAN+rVV10 without spin–orbit coupling or phonons, as the bare bands' conductivity masses, averaged over each edge's carriers at 300 K", "program": "The DFT code and BoltzTraP2 26.3.1"}, "notes": ["A carrier's mass is the harmonic mean over directions.", "The distance to the next band is the least at one k-point, among the states within 0.1 eV of the edge.", "A density-of-states mass is that of one band with both spins which would hold as many carriers.", "Spin–orbit coupling splits a degenerate valence top, and can make the holes' density-of-states mass lighter.", "The moments are held in their order, which a real crystal may have lost at 300 K. Another order, even of nearly the same energy, can halve or double a heavy mass.", "Values are capped at 50 mₑ. A heavier mass is only rough, and the interpolation's noise can make it far too light.", "In reality an actinide's 5f bands are much changed by spin–orbit coupling and by correlation, which are left out, so the figures for any edge that is made of them are only a rough guide.", "Coordinates of k are in the reciprocal axes of the conventional cell.", "The remaining notes are on the crystal's structure and ground state.", "Few compounds of Pa have been made, so a missing competing phase is likelier than usual.", "r²SCAN leaves the 4f electron of trivalent Ce at the Fermi level, which can make an insulator a metal. A partly filled 4f shell has several states in r²SCAN, and a calculation can end in one that is up to 0.1 eV per atom above the lowest.", "The ground state's two gaps alone don't show whether spin–orbit coupling has inverted the bands.", "Beside the open 4f shell of trivalent Ce, Eu or Yb, the gap in r²SCAN+rVV10 usually opens at the 4f levels, and was 4 to 8 times too narrow in our tests on five oxides.", "With spin–orbit coupling a gap in r²SCAN+rVV10 is usually too narrow, unless the bands are inverted, so it needn't be nearer the real one than the gap without.", "r²SCAN+rVV10 can choose the wrong magnetic order, or give one to a crystal that really has none."], "caution": "Some of these results are doubtful; see the notes after them.", "structure": {"cell": {"a": 7.24, "b": 7.593, "c": 12.701, "beta": 124.72}, "sites": [["Ba", "4e", 0.2691, 0.0671, 0.7496], ["Ce", "2a", 0, 0, 0], ["Pa", "2d", 0.5, 0, 0.5], ["S", "4e", 0.1609, 0.0279, 0.2586], ["S", "4e", 0.2548, 0.6908, 0.0494], ["S", "4e", 0.3651, 0.2089, 0.0526]], "relaxed_in": "r²SCAN+rVV10", "starting_structure": "a calculated one from the Alexandria database"}, "values": {"electron_mass_mₑ": "over 50", "electron_masses_by_direction_mₑ": {"at 10° from a": "over 50", "across that direction": "over 50"}, "electron_density_of_states_mass_mₑ": 20, "effective_density_of_conduction_states_at_300_K_per_cm3": 2.2e+21, "conduction_bottom_at": "zone-boundary point k = (0.5, 0, 0)", "distance_to_the_next_conduction_band_of_its_spin_eV": 0.0, "distance_to_the_conduction_bottom_of_the_other_spin_eV": 0.01, "hole_mass_mₑ": "over 50", "hole_masses_by_direction_mₑ": {"at 4° from a": "over 50", "along b": "over 50", "at 4° from the normal to the ab plane": "over 50"}, "hole_density_of_states_mass_mₑ": 23, "effective_density_of_valence_states_at_300_K_per_cm3": 2.7e+21, "valence_top_at": "zone-boundary point k = (0, 0.5, 0.5)", "distance_to_the_next_valence_band_of_its_spin_eV": 0.0, "distance_to_the_valence_top_of_the_other_spin_eV": 1.92}, "ground_state": {"method": "r²SCAN+rVV10", "program": "dft", "energy_above_hull_meV_per_atom": 0, "magnetic_order": "ferromagnetic", "kind_of_order_is_decided_in_this_method": false}, "notes_on_the_results": {"notes": ["Spin–orbit coupling, which is left out, takes much of r²SCAN+rVV10's gap, so the real masses may be far from these, and even several times lighter.", "Electrons, whose edge lies at the zone-boundary point k = (0.5, 0, 0): 54 mₑ at 10° from a and 170 across that direction, with a harmonic mean of 99. Their density-of-states mass, that of one band with both spins which would hold as many carriers as all their valleys do, is 19.7 mₑ. At the edge's own wavevector, the next band of its spin lies 0.01 eV higher. Among the states within 0.1 eV of the edge, that vertical distance falls to zero. The other spin's edge lies about 0.01 eV higher.", "Holes, whose edge lies at the zone-boundary point k = (0, 0.5, 0.5): 530 mₑ at 4° from a, 3300 along b and 4300 at 4° from the normal to the ab plane, with a harmonic mean of 1200. Their density-of-states mass, that of one band with both spins which would hold as many carriers as all their valleys do, is 22.6 mₑ. Two bands of one spin meet at the edge, to within 5 meV. The other spin's edge lies about 1.92 eV lower.", "The gap of these bands, 0.37 eV, is well under HSE06's, 2.92, so their edges may be other states than the real ones, or have other shapes.", "The conduction band may be cerium's 4f, which r²SCAN misplaces.", "The remaining notes are on the crystal's structure and ground state.", "The magnetic order is undecided, since the lowest states are too close to rank with confidence. The spins lie 7.2 Å or more apart and hardly couple, so they would be paramagnetic at all but the lowest temperatures."], "on_the_method": {"known_error": "We have no test on magnets or on bands as narrow as its electrons' and holes', whose masses depend strongly on the functional, and whose real carriers often hop as small polarons."}}, "run_times": {"this_property": ["r²SCAN+rVV10 single point with band energies, 4 runs (20 atoms, 72 k-points, spin-polarised): from 3.1 min (bands at 33 k-points) to 7.1 min (bands at 320 k-points) on 16 vCPUs, summing to 20 min.", "BoltzTraP2, band interpolation and Boltzmann transport (20 atoms, 27 bands, 163 irreducible k-points): 4 s on 4 vCPUs (AMD EPYC).", "Together these used 5.3 vCPU-hours."]}}